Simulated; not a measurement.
{"formula": "Ga2O3", "crystal": "β-Ga2O3", "space_group": "C2/m", "property": "how much a point defect lowers the lattice thermal conductivity", "of": {"defect": "Zr on Ga's site", "site": "4i (0.3412, 0, 0.1853)", "charge": 1, "unpaired_electrons": 0, "guest's_distance_from_that_site_in_r²SCAN_Å": 0.1, "masses_amu": {"Zr": 91.2, "Ga": 69.7}, "1e20_per_cm3_as_percent_of_the_atoms": 0.11}, "series": ["Defects on Ga's site in β-Ga2O3, at a charge of +1, as scatterers of heat", "Zr on Ga's site in β-Ga2O3, at each charge, as a scatterer of heat", "Zr on Ga's site in different crystals, at a charge of +1, as a scatterer of heat"], "method": {"programs": "VASP 6.6.1 for the forces, phono3py 4.13 for three-phonon scattering and the Boltzmann equation, FourPhonon 1.3 for four-phonon scattering, and our own scripts for the sum over the three lowest branches, isotope scattering (by Tamura's formula), relaxations, force constants and T-matrix", "steps": ["The defect's spin and starting structure were taken from a separate search of ours in VASP, among several structures. By that search's energies in r²SCAN, set against HSE06's band edges, this is its stable charge for Fermi levels from 0 to 4.16 eV above the valence-band top, in a gap of 4.2 eV.", "It was relaxed in r²SCAN in supercells of 90 and 160 sites, and from r²SCAN's structure in HSE06 and in PBEsol in 90, each at that method's own lattice constants, in a uniform background charge. Its distances and stretching constants are given for the large supercell in r²SCAN, and for the small one in the other two.", "In each of those, force constants were calculated for the guest and its first neighbours, and for any far-moved or spin-bearing atoms and their neighbours, by moves of ±0.02 Å, with symmetry used for equivalent atoms. In r²SCAN's small supercell that was done for the nearest 16 atoms, out to about the second neighbours, and every method takes the outer ones' part from there. HSE06 and PBEsol take the change from the small supercell to the large one from r²SCAN. Further out, to about 9 Å, the change in the force constants comes from the defect's strain and the pure crystal's third-order constants.", "Each phonon's rate of scattering is the T-matrix's, which holds to all orders for one defect in an endless crystal (after Mingo and others, 2010). It's averaged over the defect's orientations, multiplied by the concentration, and added to the phonon's other rates. A rate that is given for a frequency is a weighted mean over the phonons within about 12% of it, each scaled to it as the fourth power (or within about 20% and as the square, for the pure crystal's). So near a sharp resonance it can be far from the rate at that very frequency. Mass and bonds interfere, so their separate parts don't add up to the whole. A resonance here is a frequency at which one scattering channel's phase shift rises through an odd multiple of π/2, where that channel scatters as strongly as it can. It may be sharp or very broad, and is counted only if the shift goes on by at least 0.1π before it falls back. The shifts are found with the crystal's spectrum smoothed over about 0.2% of its highest frequency, so a resonance that needs a sharper feature of that spectrum, such as a flat band's edge, isn't counted. In 200 tests on coarser grids of frequencies and wavevectors, 96% gave the same result within 3%. In the others the lowest resonance moved by up to 60%, or was found on only one grid.", "The pure crystal was relaxed in each method, at 0 K and with no thermal expansion. HSE06's was relaxed in r²SCAN with the hybrid's change in the forces and stress added, as found in a supercell of 90 atoms.", "Its harmonic force constants come from moving each atom by ±0.02 Å, in r²SCAN in a supercell of 160 atoms. HSE06's and PBEsol's are those, plus the method's own difference from r²SCAN in 90 atoms. Each supercell has one k-point, away from Γ, and a cutoff of 420 eV. The dipoles' long-range part has VASP's Born charges in PBEsol, and the electronic permittivity in r²SCAN from our DFT code. It's multiplied by 1.05 in HSE06 and 0.91 in PBEsol, as fitted to their distant force constants.", "Its third- and fourth-order constants were fitted to the forces in small, randomly shaken supercells, in r²SCAN and in PBEsol. HSE06 has no fit of its own. It takes r²SCAN's, with the third order multiplied by 0.99, the ratio of the two methods' cubic forces in one shaken supercell.", "The conductivity is the lattice's alone, with three-phonon, four-phonon and natural isotope scattering, and is a mean over directions unless one is named. Relaxation times were summed over a mesh of 2,990 wavevectors, except in the three lowest branches, which our own script summed over 6,000 distinct ones that crowd towards Γ. There the three- and four-phonon rates are interpolated, with the three-phonon ones near Γ calculated on meshes two and four times as fine. For longer waves than were calculated, both are taken to fall as the square of the frequency. What the full solution of the Boltzmann equation adds to the relaxation times' result was taken from a mesh of 126 wavevectors, and the tunnelling between branches was added."], "known_error": "This method missed our pass mark against measurements at 300 K. For 11 impurities that give few free carriers, r²SCAN's added thermal resistivity is typically off by a factor of 1.6, either way, where the mark was 1.5. The worst three are off by 2.5 to 3, and the conductivity itself typically by 22%. Of 21 pairs of their samples that differ clearly, 15 are in the right order. A twelfth impurity gave no result. No oxide is in that check. It's much worse for dopants that give free carriers. For five in Si, 3C-SiC and GaN, the measured added resistivity is typically four times r²SCAN's, and can be far more, probably because the carriers' own scattering is left out. So these values aren't those of a crystal with that many free carriers. The change in the force constants is cut off beyond the nearest atoms, in every method alike. Against r²SCAN's own forces for a frozen sound wave, on ten dopants, that put the bonds' part of the scattering off by about 10% in the middle of the acoustic band, and by a typical factor of 1.5 (2.7 at worst) at the lowest frequencies tested, either way. Against published calculations of 12 defects, r²SCAN's added resistivity is within 40% for nine. For three shallow dopants it's about two to four times smaller than theirs, which we haven't explained."}, "results": {"r²SCAN": {"mean_conductivity_at_300_K_without_free_carriers_W_per_m_K": {"pure": 19.0, "1e17 per cm³": 19.0, "1e18 per cm³": 19.0, "1e19 per cm³": 18.7, "1e20 per cm³": 16.5, "1e21 per cm³": 10.7}, "defects_per_cm3_that_lower_it_by": {"a tenth": 6.6e+19, "half": "over 1e21"}, "with_1e20_defects_per_cm3": {"fall_at_300_K_percent": 13, "added_thermal_resistivity_at_300_K_m_K_per_kW": 8.2, "conductivity_at_300_K_with_part_of_the_scattering_W_per_m_K": {"the change of mass alone": 18.8, "the change of the bonds alone": 16.9}, "other_conductivities_W_per_m_K": {"along a, at 300 K": {"pure": 14.1, "with_defects": 12.4}, "along b, at 300 K": {"pure": 24.5, "with_defects": 21.1}, "across a and b, at 300 K": {"pure": 18.6, "with_defects": 15.9}, "at 200 K": {"pure": 32.5, "with_defects": 25.9}, "at 400 K": {"pure": 13.6, "with_defects": 12.2}, "at 600 K": {"pure": 8.71, "with_defects": 8.14}, "with boundaries that limit free paths to 20 nm, at 300 K": {"pure": 6.17, "with_defects": 5.57}, "with boundaries that limit free paths to 100 nm, at 300 K": {"pure": 10.2, "with_defects": 8.76}, "with boundaries that limit free paths to 1000 nm, at 300 K": {"pure": 15.0, "with_defects": 12.7}}, "below_which_half_of_the_heat_is_carried_by_relaxation_times_at_300_K": {"frequency_THz": {"pure": 2.3}, "free_path_nm": {"pure": 79}}, "mean_scattering_rates_of_phonons_at_300_K_per_ns": {"1 THz": {"by_the_defects": 0.16, "by_their_mass_alone": 0.0079, "by_their_bonds_alone": 0.14, "in_the_pure_crystal": 16}, "1.5 THz": {"by_the_defects": 1.1, "by_their_mass_alone": 0.044, "by_their_bonds_alone": 0.83, "in_the_pure_crystal": 36}, "2 THz": {"by_the_defects": 6.8, "by_their_mass_alone": 0.18, "by_their_bonds_alone": 4.3, "in_the_pure_crystal": 63}, "3 THz": {"by_the_defects": 72, "by_their_mass_alone": 1.2, "by_their_bonds_alone": 59, "in_the_pure_crystal": 130}, "4 THz": {"by_the_defects": 73, "by_their_mass_alone": 7.2, "by_their_bonds_alone": 64, "in_the_pure_crystal": 210}, "6 THz": {"by_the_defects": 41, "by_their_mass_alone": 5.4, "by_their_bonds_alone": 39, "in_the_pure_crystal": 320}}}, "lowest_resonance": {"frequency_THz": 2.9}, "the_guest's_neighbours": [{"to": "2 O", "distance_Å": 2.02, "stretching_constant_eV_per_Å2": 11.5}, {"to": "1 O", "distance_Å": 2.04, "stretching_constant_eV_per_Å2": 9.9}, {"to": "1 O", "distance_Å": 2.13, "stretching_constant_eV_per_Å2": 5.7}, {"to": "2 O", "distance_Å": 2.19, "stretching_constant_eV_per_Å2": 3.5}], "Ga's_neighbours_in_the_pure_crystal": [{"to": "3 O", "distance_Å": 1.95, "stretching_constant_eV_per_Å2": 6.1}, {"to": "1 O", "distance_Å": 2.01, "stretching_constant_eV_per_Å2": 3.3}, {"to": "2 O", "distance_Å": 2.08, "stretching_constant_eV_per_Å2": 1.2}], "principal_stiffnesses_against_moving_that_atom_alone_eV_per_Å2": {"Zr": [18.8, 24.6, 29.1], "Ga in the pure crystal": [13.7, 18.4, 19.8]}}, "HSE06": {"mean_conductivity_at_300_K_without_free_carriers_W_per_m_K": {"pure": 16.4, "1e17 per cm³": 16.4, "1e18 per cm³": 16.4, "1e19 per cm³": 16.2, "1e20 per cm³": 14.8, "1e21 per cm³": 10.2}, "defects_per_cm3_that_lower_it_by": {"a tenth": 1e+20, "half": "over 1e21"}, "with_1e20_defects_per_cm3": {"fall_at_300_K_percent": 10, "added_thermal_resistivity_at_300_K_m_K_per_kW": 6.8, "conductivity_at_300_K_with_part_of_the_scattering_W_per_m_K": {"the change of mass alone": 16.3, "the change of the bonds alone": 15.1}, "other_conductivities_W_per_m_K": {"along a, at 300 K": {"pure": 12.1, "with_defects": 11.1}, "along b, at 300 K": {"pure": 20.9, "with_defects": 18.7}, "across a and b, at 300 K": {"pure": 16.3, "with_defects": 14.6}, "at 200 K": {"pure": 27.7, "with_defects": 23.4}, "at 400 K": {"pure": 11.8, "with_defects": 10.9}, "at 600 K": {"pure": 7.61, "with_defects": 7.27}, "with boundaries that limit free paths to 20 nm, at 300 K": {"pure": 5.65, "with_defects": 5.2}, "with boundaries that limit free paths to 100 nm, at 300 K": {"pure": 9.04, "with_defects": 8.06}, "with boundaries that limit free paths to 1000 nm, at 300 K": {"pure": 13.1, "with_defects": 11.5}}, "below_which_half_of_the_heat_is_carried_by_relaxation_times_at_300_K": {"frequency_THz": {"pure": 2.2}, "free_path_nm": {"pure": 74}}, "mean_scattering_rates_of_phonons_at_300_K_per_ns": {"1 THz": {"by_the_defects": 0.12, "by_their_mass_alone": 0.0078, "by_their_bonds_alone": 0.1, "in_the_pure_crystal": 21}, "1.5 THz": {"by_the_defects": 0.77, "by_their_mass_alone": 0.044, "by_their_bonds_alone": 0.61, "in_the_pure_crystal": 47}, "2 THz": {"by_the_defects": 4.5, "by_their_mass_alone": 0.18, "by_their_bonds_alone": 3.2, "in_the_pure_crystal": 82}, "3 THz": {"by_the_defects": 67, "by_their_mass_alone": 1.3, "by_their_bonds_alone": 45, "in_the_pure_crystal": 160}, "4 THz": {"by_the_defects": 76, "by_their_mass_alone": 8.5, "by_their_bonds_alone": 65, "in_the_pure_crystal": 280}, "6 THz": {"by_the_defects": 38, "by_their_mass_alone": 5.6, "by_their_bonds_alone": 35, "in_the_pure_crystal": 380}}}, "lowest_resonance": {"frequency_THz": 3.0}, "the_guest's_neighbours": [{"to": "2 O", "distance_Å": 2.02, "stretching_constant_eV_per_Å2": 11.2}, {"to": "1 O", "distance_Å": 2.04, "stretching_constant_eV_per_Å2": 9.6}, {"to": "1 O", "distance_Å": 2.12, "stretching_constant_eV_per_Å2": 5.9}, {"to": "2 O", "distance_Å": 2.17, "stretching_constant_eV_per_Å2": 3.6}], "Ga's_neighbours_in_the_pure_crystal": [{"to": "2 O", "distance_Å": 1.94, "stretching_constant_eV_per_Å2": 5.8}, {"to": "1 O", "distance_Å": 1.94, "stretching_constant_eV_per_Å2": 5.4}, {"to": "1 O", "distance_Å": 2.01, "stretching_constant_eV_per_Å2": 3.1}, {"to": "2 O", "distance_Å": 2.08, "stretching_constant_eV_per_Å2": 0.8}], "principal_stiffnesses_against_moving_that_atom_alone_eV_per_Å2": {"Zr": [19.3, 25.1, 29.3], "Ga in the pure crystal": [13.3, 17.4, 19.4]}}, "PBEsol": {"mean_conductivity_at_300_K_without_free_carriers_W_per_m_K": {"pure": 17.2, "1e17 per cm³": 17.2, "1e18 per cm³": 17.2, "1e19 per cm³": 16.9, "1e20 per cm³": 14.8, "1e21 per cm³": 9.61}, "defects_per_cm3_that_lower_it_by": {"a tenth": 6.4e+19, "half": "over 1e21"}, "with_1e20_defects_per_cm3": {"fall_at_300_K_percent": 14, "added_thermal_resistivity_at_300_K_m_K_per_kW": 9.2, "conductivity_at_300_K_with_part_of_the_scattering_W_per_m_K": {"the change of mass alone": 17.0, "the change of the bonds alone": 15.2}, "other_conductivities_W_per_m_K": {"along a, at 300 K": {"pure": 12.5, "with_defects": 10.9}, "along b, at 300 K": {"pure": 22.4, "with_defects": 19.3}, "across a and b, at 300 K": {"pure": 16.8, "with_defects": 14.2}, "at 200 K": {"pure": 29.1, "with_defects": 23.1}, "at 400 K": {"pure": 12.3, "with_defects": 11.1}, "at 600 K": {"pure": 7.93, "with_defects": 7.4}, "with boundaries that limit free paths to 20 nm, at 300 K": {"pure": 5.83, "with_defects": 5.26}, "with boundaries that limit free paths to 100 nm, at 300 K": {"pure": 9.48, "with_defects": 8.14}, "with boundaries that limit free paths to 1000 nm, at 300 K": {"pure": 13.8, "with_defects": 11.6}}, "below_which_half_of_the_heat_is_carried_by_relaxation_times_at_300_K": {"frequency_THz": {"pure": 2.2}, "free_path_nm": {"pure": 72}}, "mean_scattering_rates_of_phonons_at_300_K_per_ns": {"1 THz": {"by_the_defects": 0.22, "by_their_mass_alone": 0.0092, "by_their_bonds_alone": 0.19, "in_the_pure_crystal": 18}, "1.5 THz": {"by_the_defects": 1.6, "by_their_mass_alone": 0.052, "by_their_bonds_alone": 1.2, "in_the_pure_crystal": 40}, "2 THz": {"by_the_defects": 12, "by_their_mass_alone": 0.22, "by_their_bonds_alone": 7.3, "in_the_pure_crystal": 70}, "3 THz": {"by_the_defects": 63, "by_their_mass_alone": 1.6, "by_their_bonds_alone": 60, "in_the_pure_crystal": 140}, "4 THz": {"by_the_defects": 65, "by_their_mass_alone": 6.8, "by_their_bonds_alone": 62, "in_the_pure_crystal": 230}, "6 THz": {"by_the_defects": 39, "by_their_mass_alone": 3.8, "by_their_bonds_alone": 38, "in_the_pure_crystal": 350}}}, "lowest_resonance": {"frequency_THz": 2.8}, "the_guest's_neighbours": [{"to": "2 O", "distance_Å": 2.02, "stretching_constant_eV_per_Å2": 11.4}, {"to": "1 O", "distance_Å": 2.03, "stretching_constant_eV_per_Å2": 9.8}, {"to": "1 O", "distance_Å": 2.13, "stretching_constant_eV_per_Å2": 5.6}, {"to": "2 O", "distance_Å": 2.18, "stretching_constant_eV_per_Å2": 3.4}], "Ga's_neighbours_in_the_pure_crystal": [{"to": "3 O", "distance_Å": 1.95, "stretching_constant_eV_per_Å2": 5.7}, {"to": "1 O", "distance_Å": 2.02, "stretching_constant_eV_per_Å2": 3.2}, {"to": "2 O", "distance_Å": 2.08, "stretching_constant_eV_per_Å2": 1.2}], "principal_stiffnesses_against_moving_that_atom_alone_eV_per_Å2": {"Zr": [18.0, 23.3, 27.9], "Ga in the pure crystal": [12.6, 16.7, 18.4]}}}, "agreement": "At 300 K, 1e20 of these defects per cm³ lower the mean conductivity by 13% in r²SCAN, 10% in HSE06 and 14% in PBEsol. So the methods roughly agree on the added resistivity, whose largest value is 1.37 times the smallest. Beside that of the Ga that it replaces, the guest's mean stiffness is 40% higher in r²SCAN, 47% higher in HSE06 and 45% higher in PBEsol. In every method the change of the bonds alone scatters more than that of mass. The lowest resonance is at 2.9 THz in r²SCAN, 3.0 THz in HSE06 and 2.8 THz in PBEsol.", "structure": {"host": {"cell_in_Å": {"r²SCAN": {"a": 12.276, "b": 3.047, "c": 5.822, "β": 103.8}, "HSE06": {"a": 12.285, "b": 3.042, "c": 5.807, "β": 103.736}, "PBEsol": {"a": 12.273, "b": 3.049, "c": 5.811, "β": 103.733}}, "sites_in_r²SCAN": [["Ga", "4i", 0.0907, 0.0, 0.295], ["Ga", "4i", 0.3412, 0.0, 0.1853], ["O", "4i", 0.1647, 0.0, 0.6094], ["O", "4i", 0.1733, 0.0, 0.0629], ["O", "4i", 0.4963, 0.0, 0.7561]], "starting_structure": "a measured one from the Crystallography Open Database"}, "the_guest's_place_in_r²SCAN_as_fractions_of_the_cell": [0.345, 0.0, 0.203], "nearby_atoms_in_r²SCAN_in_Å_from_the_guest_with_x_along_a_and_y_in_the_plane_of_a_and_b": [["Zr", 0.0, 0.0, 0.0], ["O", -0.37, -1.63, 1.14], ["O", -0.37, 1.63, 1.14], ["O", 2.02, 0.0, 0.26], ["O", -1.98, 0.0, -0.79], ["O", 0.15, -1.56, -1.53], ["O", 0.15, 1.56, -1.53], ["Ga", 0.0, 3.12, -0.12], ["Ga", 0.0, -3.12, -0.12], ["O", 1.09, 0.0, 3.06], ["Ga", -1.77, -1.55, -2.23], ["Ga", -1.77, 1.55, -2.23], ["Ga", 0.11, -1.56, 2.93], ["Ga", 0.11, 1.56, 2.93], ["Ga", -3.34, 0.0, 0.52]]}, "notes": {"on all the methods": ["These values are for this defect alone, spread at random, with no clusters or precipitates. The higher concentrations may be far more than the crystal can dissolve.", "A charged defect comes with free carriers or with other defects that balance its charge, and their own scattering is left out, as is any heat that carriers conduct. For a shallow dopant, the free carriers can scatter more than the dopant does.", "The charge's pull on the ions is included only within the supercell. In 16 tests in r²SCAN, carrying it on to 11 Å by Coulomb's law typically raised the added resistivity by about 10% (from −4 to +21%), so it's probably a little low here, unless other charges screen that pull. The rates at the lowest frequencies typically rose by half, and at most nearly threefold, while some others fell. In 56 more tests it moved the lowest resonance by over 10% in about a tenth, and at most by a factor of two.", "Spin–orbit coupling is left out.", "In r²SCAN, the added resistivity at 1e20 per cm³ changes by 3.2% without the finest mesh of wavevectors, by relaxation times, and by 3% if the second neighbours' own force constants come from the strain alone.", "One of the pure crystal's shear moduli can be found from its long waves in two ways, which elasticity requires to agree. As speeds of sound, they differ by 8% in r²SCAN, probably from errors in the supercell's most distant force constants. ", "The pure crystal's own force constants and scattering rates were calculated once beforehand, in 1,291 core-hours, which the runs below leave out.", "VASP prints its BRMIX warning once in a charged cell's first, rough run, since that starts from neutral atoms' density. That one is harmless."]}, "run_times": ["r²SCAN relaxation in VASP (90 atoms): 1,152 s on 16 vCPUs (AMD EPYC).", "r²SCAN force constants in VASP, 5 runs (90 atoms): 1,440 to 2,187 s each on 16 vCPUs (AMD EPYC, Intel Xeon).", "the change in the force constants, and the supercell's stability, 4 runs: 1 to 2 s each on 4 vCPUs (AMD EPYC, Intel Xeon).", "r²SCAN relaxation in VASP (160 atoms): 2,134 s on 32 vCPUs (AMD EPYC).", "r²SCAN force constants in VASP, 5 runs (160 atoms): 1,764 to 4,001 s each on 32 vCPUs (AMD EPYC, Intel Xeon).", "the T-matrix, and the Boltzmann equation in phono3py, 3 runs: 111 to 179 s each on 16 vCPUs (AMD EPYC, Intel Xeon).", "the scattering's phase shifts, for any resonances, 3 runs: 52 to 82 s each on 16 vCPUs (AMD EPYC).", "HSE06 relaxation in VASP (90 atoms): 1,730 s on 32 vCPUs (AMD EPYC).", "HSE06 force constants in VASP, 5 runs (90 atoms): 2,305 to 4,860 s each on 32 vCPUs (AMD EPYC, Intel Xeon).", "PBEsol relaxation in VASP (90 atoms): 380 s on 16 vCPUs (AMD EPYC).", "PBEsol force constants in VASP (90 atoms): 3,136 s on 16 vCPUs (AMD EPYC)."]}